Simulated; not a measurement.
{"formula": "CaCr2HfO6", "space_group": "R3", "property": "refractive index and optical absorption", "method": {"name": "r²SCAN+U by independent particles, moved to HSE06's gap, without excitons, local fields, phonons or spin–orbit coupling", "program": "dft", "known_error": "We have no test on magnets, and in our tests on 54 other crystals with direct gaps over 1.2 eV, it missed the refractive index measured below the gap by 3% on average."}, "notes": ["In a magnet one shift for all transitions is crude, and those within an ion's own shell, which colour many such crystals, are missing.", "The onsets share the error of HSE06's gap. In our tests on 44 magnetic insulators of 3d metals, HSE06 missed the measured gap, mostly an edge of absorption, by 0.7 eV on average, and was usually too wide.", "The remaining notes are on the crystal's structure and ground state.", "In our tests on oxides, the gap in r²SCAN with a U missed measured ones by 0.5 eV on average, and was about as often too wide as too narrow.", "r²SCAN+U can choose the wrong magnetic order, or give one to a crystal that really has none."], "values": {"refractive_index_at_long_wavelengths": 2.08, "electronic_permittivity": 4.31, "refractive_index_at_589_nm": 2.12, "refractive_index_at_589_nm_by_polarisation": {"across c": 2.13, "along c": 2.1}, "birefringence_at_long_wavelengths": 0.033, "birefringence_at_589_nm": 0.033, "abbe_number": 33, "onset_of_direct_absorption_at_1_per_μm_eV": 4.66, "onset_above_band_gap_eV": 0.07, "onset_of_direct_absorption_at_10_per_μm_eV": 4.74, "direct_absorption_at_589_nm_per_μm": 0, "efficiency_of_an_ideal_solar_cell_0.5_μm_thick_by_direct_absorption_percent": 0.0}, "structure": {"cell": {"a": 5.291, "c": 13.713}, "sites": [["Ca", "3a", 0, 0, 0], ["Cr", "3a", 0, 0, 0.2236], ["Cr", "3a", 0, 0, 0.7259], ["Hf", "3a", 0, 0, 0.5165], ["O", "9b", 0.0395, 0.3412, 0.8017], ["O", "9b", 0.0905, 0.7349, 0.2955]], "relaxed_in": "r²SCAN+U (U = 1 eV on Cr)", "starting_structure": "a calculated one from the Alexandria database"}, "ground_state": {"method": "r²SCAN+U", "program": "dft", "energy_above_hull_meV_per_atom": 69, "magnetic_order": "antiferromagnetic"}, "notes_on_the_results": {"notes": ["Every transition is moved up by 1.51 eV, which makes the least direct gap 4.66 eV, as in HSE06. The band gap in HSE06 is 4.59 eV, and without phonons nothing is absorbed between the two.", "The transition across r²SCAN+U's least direct gap is weak: its Kane energy 2|p|²/m is 0.08 eV, as a mean over polarisations (0.05 across c and 0.13 along c). That is summed over the 2 transitions within about 0.03 eV of the lowest. The first transition at that point whose mean Kane energy is 1 eV or more lies 2.74 eV higher. But absorption is strong just above that gap, so the transition across the least direct gap doesn't describe the edge.", "The polarisations' onsets lie close together: their spread, from where one reaches 1 per μm to where all do, is 0.01 eV.", "Up to 12 eV, the mean ε₂, smoothed by 0.1 eV, has peaks of 1.7 at 5.3 eV, 5.3 at 7.5 eV and 5.3 at 8.2 eV."]}, "run_times": {"this_property": ["HSE06 single point with band energies (20 atoms, 32 k-points, bands at 1 k-point, spin-polarised): 66 s on 16 vCPUs (AMD EPYC).", "r²SCAN+U single point with independent-particle optics, 2 runs (20 atoms, 196 k-points, spin-polarised): 57 s (1 k-point for the optics, 70 empty bands) and 29 min (92 empty bands, k·p interpolation between the k-points) on 16 vCPUs (AMD EPYC).", "Together these used 8.2 vCPU-hours."]}}